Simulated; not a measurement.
{"formula": "TiCrCu4Al2", "space_group": "P4/mmm", "property": "electric field gradients and quadrupole couplings", "method": {"name": "r²SCAN", "program": "dft", "known_error": "In our tests on 74 crystals, none a known magnet or with a U, 83 quadrupole couplings lay typically 10% from the measured ones, but small ones can be far off, and in four salts with nearly degenerate d orbitals Fe's Mössbauer splittings were mostly 1.6 to 3 times too large."}, "notes": ["The gradients are for atoms at rest. Vzz is the tensor's principal value of largest size. A coupling is the size of eQVzz/h, for the isotope's tabulated quadrupole moment Q (Stone, IAEA, INDC(NDS)-0833, 2021). A site's number counts its element's sites in the structure's order.", "At Ti, Cr, Al1 and Al2, a coarser mesh of k-points may change the gradient by up to a quarter, or by 0.04 × 10²¹ V/m² where it is small.", "The gradients are those of the magnetic state, whose order, uneven filling of the orbitals or slight distortion can give a site a gradient or an asymmetry that the structure's symmetry forbids. Where it makes a site's atoms differ, the largest is given. An NQR line leaves out the hyperfine field of that order, which would split it.", "The remaining notes are on the crystal's structure and ground state.", "r²SCAN puts the magnetic metals Cr, Fe and Co too low in energy beside many of their compounds, so one that has been made can seem unstable, most of all where that element is among its competing phases.", "r²SCAN can give a metal moments that are too large, or that the real one lacks, and can choose the wrong order."], "caution": "Some of these results are doubtful; see the notes after them.", "values": {"sites": {"Ti": {"Vzz_1e21_V_per_m2": -0.93, "asymmetry": 0.0, "isotope": "49Ti", "quadrupole_coupling_size_MHz": 5.56, "highest_NQR_line_MHz": 1.19}, "Cr": {"Vzz_1e21_V_per_m2": -0.01}, "Cu": {"Vzz_1e21_V_per_m2": -0.55, "asymmetry": 0.68, "Vzz_axis": "at right angles to c", "isotope": "63Cu", "quadrupole_coupling_size_MHz": 2.91, "highest_NQR_line_MHz": 1.56}, "Al1": {"Vzz_1e21_V_per_m2": -1.54, "asymmetry": 0.0, "isotope": "27Al", "quadrupole_coupling_size_MHz": 5.47, "highest_NQR_line_MHz": 1.64}, "Al2": {"Vzz_1e21_V_per_m2": 0.92, "asymmetry": 0.0, "isotope": "27Al", "quadrupole_coupling_size_MHz": 3.27, "highest_NQR_line_MHz": 0.98}}}, "structure": {"cell": {"a": 4.244, "c": 5.894}, "sites": [["Ti", "1a", 0, 0, 0], ["Cr", "1d", 0.5, 0.5, 0.5], ["Cu", "4i", 0, 0.5, 0.2452], ["Al", "1b", 0, 0, 0.5], ["Al", "1c", 0.5, 0.5, 0]], "relaxed_in": "r²SCAN", "starting_structure": "a calculated one from the Open Quantum Materials Database"}, "ground_state": {"method": "r²SCAN", "program": "dft", "energy_above_hull_meV_per_atom": 61, "magnetic_order": "antiferromagnetic"}, "notes_on_the_results": {"notes": ["At Cu, a coarser mesh of k-points changes the gradient by 6%.", "By Löwdin's projections, Cu's d orbitals hold 9.70 electrons, and dxy + dx²−y² − (dxz + dyz)/2 − dz² is −0.01, with z along the axis of Vzz. These counts move charge from anions to cations, so they compare only between sites with like neighbours, and to about 0.03 electron. A positive imbalance makes Vzz more positive, but uneven p orbitals, which aren't counted, often outweigh it.", "At Cr the asymmetry comes out as 0.00, and 53Cr's coupling and highest NQR line as 0.051 and 0.026 MHz. Only Vzz is given as a value, and it shows only that the gradient is near zero, since in a metal so small a one may be mostly the k-mesh's noise."]}, "run_times": {"this_property": ["r²SCAN single point with electric field gradients, 2 runs (16 atoms, spin-polarised): 21 s (384 k-points) and 89 s (864 k-points) on 16 vCPUs.", "r²SCAN single point (16 atoms, 432 k-points, spin-polarised): 25 s on 16 vCPUs (AMD EPYC).", "Together these used 36 vCPU-minutes."]}}